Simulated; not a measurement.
{"formula": "BiInSe3", "space_group": "Cmc2_1", "property": "one free layer's structure and bands, and the energy to peel it off the crystal", "method": {"name": "r²SCAN+rVV10, with HSE06 for the gap that is marked so", "program": "dft", "known_error": "In our tests its exfoliation energies lay within the wide scatter of measurements for three crystals and 35% under the one measurement for a fourth, the gaps of 11 monolayers were on average a fifth narrower than tunnelling spectra give on a substrate (which itself narrows them), and the ionisation energies of three dichalcogenides were within 0.15 eV of the usual values on a substrate, so that with the narrow gaps their affinities came out 0.4 to 0.6 eV too large, while wide-gap BN's ionisation energy was 1.5 eV too small. Those tests were all without HSE06."}, "notes": ["X lies along the layer's a, and Y along its b.", "The layer's other figures leave out spin–orbit coupling.", "The shortest contact between the crystal's layers is Se–Se.", "The layer was relaxed with about 14 Å of vacuum between its images, keeping its symmetry, and wasn't tested for distortions or unstable vibrations. Its cell is converged to about 0.3% by its stress, with any steps made between relaxations in fixed cells.", "The space group and the ground state are the bulk crystal's, as are the sizes of the errors in the later notes, though their warnings about the method hold for the layer too.", "The remaining notes are on the crystal's structure and ground state.", "Without spin–orbit coupling, the gap in r²SCAN+rVV10 of a compound of Pb, Bi or Po can be far wider than the real one, as it is in PbTe and Bi₂Te₃.", "With spin–orbit coupling a gap in r²SCAN+rVV10 is usually too narrow, so it needn't be nearer the real one than the gap without."], "caution": "Some of these results are doubtful; see the notes after them.", "structure": {"free_layer": {"layer_group_in_its_standard_setting": "pm2_1n", "cell": {"a": 3.952, "b": 7.088, "gamma": 90.0}, "columns": ["element", "x", "y", "height_Å"], "atoms": [["Bi", 0.5, 0.5064, -1.946], ["Bi", 0.0, 0.0064, 1.946], ["In", 0.0, 0.9918, -2.008], ["In", 0.5, 0.4918, 2.008], ["Se", 0.0, 0.6736, -3.516], ["Se", 0.5, 0.1646, -3.354], ["Se", 0.5, 0.8634, -0.218], ["Se", 0.0, 0.3634, 0.218], ["Se", 0.0, 0.6646, 3.354], ["Se", 0.5, 0.1736, 3.516]], "relaxed_in": "r²SCAN+rVV10"}, "bulk_crystal": {"cell": {"a": 3.973, "b": 20.005, "c": 7.055}, "sites": [["Bi", "4a", 0, 0.1527, 0], ["In", "4a", 0, 0.3497, 0.0138], ["Se", "4a", 0, 0.0824, 0.3436], ["Se", "4a", 0, 0.2397, 0.6437], ["Se", "4a", 0, 0.4256, 0.3335]], "relaxed_in": "r²SCAN+rVV10", "starting_structure": "a calculated one from the Alexandria database"}}, "values": {"exfoliation_energy_meV_per_Å2": 16.2, "exfoliation_energy_meV_per_atom": 45, "exfoliation_energy_from_a_better_stacking_meV_per_Å2": 17.5, "layer_band_gap_eV": 1.41, "layer_gap_is_direct": false, "layer_least_direct_gap_eV": 1.88, "layer_valence_top_at": "a point 0.4 of the way from Γ to X", "layer_conduction_bottom_at": "Γ", "layer_band_gap_hse06_eV": 1.69, "layer_band_gap_with_spin_orbit_eV": 1.25, "layer_ionisation_energy_eV": 6.06, "layer_electron_affinity_eV": 4.65, "layer_magnetic_order": "none", "layer_thickness_between_outermost_nuclei_Å": 7.03, "layer_strain_when_freed_percent": {"least": -0.5, "greatest": 0.5}, "layer_spacing_in_the_crystal_Å": 10.0, "shortest_contact_between_layers_Å": 3.71}, "ground_state": {"method": "r²SCAN+rVV10", "program": "dft", "energy_above_hull_meV_per_atom": 24, "magnetic_order": "none"}, "notes_on_the_results": {"notes": ["By an estimate from runs of rigid layers, the crystal would gain 1.4 meV/Å² by sliding its layers to another stacking.", "Where the edges lie is less sure than the gap, since other valleys may come close.", "In HSE06, by the DFT code, at the same positions and without spin–orbit coupling, the layer's gap is 1.69 eV, indirect by 0.52 eV. The crystal's gap in HSE06 is 1.49 eV.", "In the DFT code's r²SCAN+rVV10, the layer's gap is 1.25 eV with spin–orbit coupling and 1.41 eV without.", "The remaining notes are on the crystal's structure and ground state.", "Another structure of this formula, one built by analogy in space group P2_1/m, lies 22 meV per atom below the crystal."]}, "run_times": {"this_property": ["r²SCAN+rVV10 single point, 22 runs (10 atoms): from 24 s (15 k-points, cell with vacuum) to 48 s (72 k-points) on 4 vCPUs (AMD EPYC), summing to 12 min.", "r²SCAN+rVV10 single point, 6 runs (10 atoms, 72 k-points): 9 to 14 s each on 16 vCPUs (AMD EPYC), summing to 68 s.", "r²SCAN+rVV10 relaxation in a fixed cell, 4 runs (10 atoms, 24 k-points, cell with vacuum): from 12 s (4 steps) to 17 s (5 steps) on 16 vCPUs (AMD EPYC), summing to 57 s.", "r²SCAN+rVV10 single point with band energies, 4 runs (10 atoms): from 17 s (18 k-points, bands at 39 k-points) to 26 s (24 k-points, bands at 61 k-points, cell with vacuum) on 16 vCPUs (AMD EPYC), summing to 87 s.", "r²SCAN+rVV10 single point with band energies, 2 runs (10 atoms, bands at 8 k-points): 36 s (18 k-points) and 46 s (24 k-points, cell with vacuum) on 4 vCPUs (AMD EPYC).", "HSE06 single point with band energies (10 atoms, 30 k-points, bands at 3 k-points): 42 s on 32 vCPUs (AMD EPYC).", "HSE06 single point with band energies (10 atoms, 80 k-points, bands at 5 k-points): 68 s on 16 vCPUs (AMD EPYC).", "r²SCAN+rVV10+SOC single point with band energies, 2 runs (10 atoms, 15 k-points, cell with vacuum): 26 s (with a search for the band edges over many further k-points) and 36 s (bands at 14 k-points) on 16 vCPUs (AMD EPYC).", "Together these used 2.8 vCPU-hours."]}}